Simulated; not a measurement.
{"formula": "Ti2CoPdCu2Al2", "space_group": "P-4m2", "property": "magnetic moments under pressure", "method": {"name": "r²SCAN, from cells of slightly less and more volume with the shape and atoms relaxed, at 0 K", "program": "dft", "known_error": "In our tests of r²SCAN on three strongly magnetic metals, the net moment's fall with pressure was within 12% of the measured one in two of them, but three times too small in YFe₂, and in 29 crystals whose d ln m/d ln V was 1 or more, another meta-GGA found no magnetic order in half, and typically differed by a factor of two in the rest."}, "notes": ["The remaining notes are on the crystal's structure and ground state.", "r²SCAN puts the magnetic metals Cr, Fe and Co too low in energy beside many of their compounds, so one that has been made can seem unstable, most of all where that element is among its competing phases.", "r²SCAN can give a metal moments that are too large, or that the real one lacks, and can choose the wrong order."], "structure": {"cell": {"a": 4.23, "c": 6.082}, "sites": [["Ti", "2g", 0, 0.5, 0.2366], ["Co", "1a", 0, 0, 0], ["Pd", "1c", 0.5, 0.5, 0.5], ["Cu", "1b", 0.5, 0.5, 0], ["Cu", "1d", 0, 0, 0.5], ["Al", "2g", 0, 0.5, 0.7573]], "relaxed_in": "r²SCAN", "starting_structure": "a calculated one from the Open Quantum Materials Database"}, "values": {"log_moment_slope_with_log_volume": 1.44, "hydrostatic_bulk_modulus_GPa": 157}, "ground_state": {"method": "r²SCAN", "program": "dft", "energy_above_hull_meV_per_atom": 19, "magnetic_order": "antiferromagnetic"}, "notes_on_the_results": {"notes": ["With 2% less and more volume (steps of 0.02 in ln V), and the shape and atoms relaxed, in the same magnetic order, the pressure changes by +3.29 and −3.01 GPa, which is a bulk modulus of 157 GPa. Each 1% of volume changes a by 0.33% and c by 0.33%.", "The integral of the spin density's size, which is 0.24 μB per atom, changes by −2.93% when squeezed and by +2.84% when stretched, so d ln m/d ln V is 1.44."]}, "run_times": {"this_property": ["r²SCAN relaxation in a fixed cell, 6 runs (16 atoms, 384 k-points, spin-polarised): from 43 s (1 step) to 2.1 min (4 steps) on 16 vCPUs, summing to 8.4 min."]}}